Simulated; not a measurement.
{"formula": "Ba2Ir2GeSi", "space_group": "P4mm", "property": "magnetic ground state among collinear orders", "method": {"name": "r²SCAN+rVV10", "program": "dft", "known_error": "On metals with no moment on V to Ni or in an f shell in our tests, it told rightly whether a magnet has a net moment or is an antiferromagnet in 4 of 7, gave moments to 7 of 18 that have no magnetic order, and made weak magnets' moments several times too large. Its competing phases and elements may have used any of our builds. Put on one zero, their energies agreed within 0.13 meV per atom in nine of ten, but about one magnetic run in fifty ended in another state."}, "notes": ["The moments are spins alone, and a site's is that within a sphere whose radius is about 0.4 of its atom's shortest bond.", "A label such as Ba1 counts that element's sites, in the structure's order."], "caution": "Some of these results are doubtful; see the notes after them.", "structure": {"cell": {"a": 4.149, "c": 9.716}, "sites": [["Ba", "1a", 0, 0, 0], ["Ba", "1b", 0.5, 0.5, 0.4128], ["Ir", "2c", 0.5, 0, 0.7096], ["Ge", "1a", 0, 0, 0.5712], ["Si", "1b", 0.5, 0.5, 0.8289]], "relaxed_in": "r²SCAN+rVV10", "starting_structure": "a calculated one from the Open Quantum Materials Database"}, "values": {"magnetic_order": "antiferromagnetic", "kind_of_order_is_decided_in_this_method": false, "net_moment_μB_per_formula_unit": 0.0, "site_moments_μB": {"Ba1": [0.05, -0.05], "Ba2": [0.05, -0.05]}, "list_of_orders": [{"order": "the ground state's order (spins opposed in none of the Ba1–Ba1 pairs at 4.15 Å and all of the Ba1–Ba2 pairs at 6.42 Å)", "energy_meV_per_magnetic_atom": -2.3}, {"order": "parallel spins", "energy_meV_per_magnetic_atom": 0}, {"order": "spins opposed in half of the Ba1–Ba1 pairs at 4.15 Å", "energy_meV_per_magnetic_atom": 9.3}]}, "ground_state": {"method": "r²SCAN+rVV10", "program": "dft", "energy_above_hull_meV_per_atom": 5}, "notes_on_the_results": {"notes": ["By their coarse meshes of k-points, the list's energies can be several meV off.", "The magnetic order is undecided, since the lowest states are too close to rank with confidence. One of them has a net moment of 0.7 μB per formula unit, and the values are for another. Spins are parallel out to 5.87 Å, and opposed in all of the Ba1–Ba2 pairs at 6.42 Å and in none at 7.69 Å. Each spin is spread over several atoms or lies between them. The spin density's absolute value adds up to 0.73 μB per formula unit, and the moments within atomic spheres, without their signs, to 0.11. The state that counts as parallel spins has a net moment of 0.71 μB per formula unit. DFT often gives a metal weak moments that the real one lacks, so this one's may not be real.", "This is the lowest state found from 16 collinear starts. The list's distances and energies, per Ba, are from rougher runs with fewer k-points, on the structure relaxed from parallel spins. With the two compared states relaxed and with the full k-points, this state lies 0.9 meV per Ba below parallel spins. Most of the moment lies outside the spheres of the atoms that count as magnetic, so these energies aren't couplings between those atoms' spins. The list leaves out the starts that lost their opposed spins, or that were compared only on other k-points. On the structure relaxed from parallel spins, this order lies 0.8 meV per Ba below them with the full k-points, and 1.4 below them with a finer mesh.", "Its bands and formation energy have no values with spin–orbit coupling, since the run with it ended with other moments than the run without, which may or may not be the coupling's doing."]}}